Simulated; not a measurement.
{"series": "IrO(chd)* → IrO* + chd* (chd is 1,3-cyclohexadiene, C6H8), on the clean faces of conductors", "what_changes": "the face", "about": "These values are gathered from the members' own records, and the series may have further members that aren't given here. A pair of members is compared in the methods that have both. The methods disagree on it if two put it in opposite orders, each by more than any stated margin, and it's otherwise too close to tell if one is within that margin. Signs are counted likewise. A percentage is null where the mean size is within the margin. Agreement between methods doesn't show that they're right.", "quantities": [{"quantity": "the reaction's energy, in eV", "methods_and_checks": ["Plane-wave PAW DFT. rev-vdW-DF2 made the structures and vibrations, from starts that learned potentials proposed, and r²SCAN+rVV10, optB88-vdW and RPBE are single points on those structures. optB88-vdW is close kin to rev-vdW-DF2, so their agreement shows little, and RPBE has no dispersion, so it binds large fragments too weakly. A star marks what is adsorbed. Each fragment is alone in its cell on a clean face, where a film that grows is crowded and rough. Energies are electronic, with no zero-point energy unless they say so. Against 9 binding energies of H, O and small molecules on Ru, Rh and Ir, derived from measurements, the mean absolute error was 0.33 eV (29% of the mean size) in rev-vdW-DF2, 0.49 (43%) in r²SCAN+rVV10, 0.33 (29%) in optB88-vdW and 0.29 (25%) in RPBE. In rev-vdW-DF2, all of them were too strong. RPBE's error is mostly that of NH₃ and two alkanes, which it binds too weakly or not at all. In rev-vdW-DF2, 7 differences between them of over 0.2 eV (0.61 on average) were 25% off, and 100% had the right sign. So rev-vdW-DF2 missed our pass mark (0.2 eV and 25%, with differences under 50% off and 85% right in sign). Trends between faces are barely tested. No measured case had a halogen, a precursor or a large ligand, or was on Mo or a compound. In all 26 whole reactions that were checked against tabulated enthalpies (of metal halides, carbonyls and RuO₄), all four methods put the way from the gaseous precursor to the film too far uphill, by a mean 1.6 to 1.9 eV a molecule (47% to 57% of the mean size). Their spread doesn't show this error, and how it's shared among the steps is unknown."], "members": [{"member": "Ir(100)", "rev-vdW-DF2": -1.2, "r²SCAN+rVV10": -1.21, "optB88-vdW": -1.16, "RPBE": -1.31}, {"member": "Ir(111)", "note": "IrO(chd)* has a ring that lies on the slab, and holds its Ir by only one carbon, so it's well on the way to splitting.", "rev-vdW-DF2": -0.67, "r²SCAN+rVV10": -0.59, "optB88-vdW": -0.64, "RPBE": -0.74}, {"member": "Ir(211)", "note": "IrO(chd)* has a ring that lies on the slab, and holds its Ir by only one carbon, so it's well on the way to splitting.", "rev-vdW-DF2": -1.19, "r²SCAN+rVV10": -1.24, "optB88-vdW": -1.14, "RPBE": -1.53}], "agreement": {"margin": 0.05, "all methods but RPBE": {"on_each_member's_sign": {"agree": 3, "disagree": 0}, "on_each_pair's_order": {"agree": 2, "disagree": 0, "too_close_to_tell": 1}}, "all methods": {"on_each_member's_sign": {"agree": 3, "disagree": 0}, "on_each_pair's_order": {"agree": 2, "disagree": 0, "too_close_to_tell": 1}}, "r²SCAN+rVV10 against rev-vdW-DF2": {"on_each_member's_sign": {"agree": 3, "disagree": 0}, "on_each_pair's_order": {"agree": 2, "disagree": 0, "too_close_to_tell": 1}, "mean_difference": 0.00667, "mean_absolute_difference_as_percent_of_the_mean_size": 4.6, "mean_absolute_difference_in_changes_between_members_as_percent_of_their_mean_size": 24.5}, "optB88-vdW against rev-vdW-DF2": {"on_each_member's_sign": {"agree": 3, "disagree": 0}, "on_each_pair's_order": {"agree": 2, "disagree": 0, "too_close_to_tell": 1}, "mean_difference": 0.04, "mean_absolute_difference_as_percent_of_the_mean_size": 3.9, "mean_absolute_difference_in_changes_between_members_as_percent_of_their_mean_size": 3.8}, "RPBE against rev-vdW-DF2": {"on_each_member's_sign": {"agree": 3, "disagree": 0}, "on_each_pair's_order": {"agree": 2, "disagree": 0, "too_close_to_tell": 1}, "mean_difference": -0.173, "mean_absolute_difference_as_percent_of_the_mean_size": 17.0, "mean_absolute_difference_in_changes_between_members_as_percent_of_their_mean_size": 50.9}}}, {"quantity": "the barrier, as the rise from the reactants to the highest of them, the top and the products, in eV", "methods_and_checks": ["Plane-wave PAW DFT. rev-vdW-DF2 made the structures and vibrations, from starts that learned potentials proposed, and r²SCAN+rVV10, optB88-vdW and RPBE are single points on those structures. optB88-vdW is close kin to rev-vdW-DF2, so their agreement shows little, and RPBE has no dispersion, so it binds large fragments too weakly. A star marks what is adsorbed. Each fragment is alone in its cell on a clean face, where a film that grows is crowded and rough. Energies are electronic, with no zero-point energy unless they say so. Against 15 barriers of small molecules on Ru, Rh, Ir and NiAl, derived from measurements (three are those of functionals that match molecular beams, one of them RPBE), the mean absolute error was 0.41 eV (46% of the mean size) in rev-vdW-DF2, 0.50 (55%) in r²SCAN+rVV10, 0.35 (39%) in optB88-vdW and 0.16 (18%) in RPBE. On average rev-vdW-DF2 put the 7 from the gas 0.56 eV (77%) too low, the 5 splittings on the surface 0.29 eV (31%) too low and the 3 recombinations 0.28 eV (22%) too high. In rev-vdW-DF2, 29 differences between them of over 0.2 eV (0.87 on average) were 58% off, and 86% had the right sign. So rev-vdW-DF2 missed our pass mark (0.2 eV and 25%, with differences under 50% off and 85% right in sign). RPBE met it. Trends between faces are barely tested. No measured case had a halogen, a precursor or a large ligand, or was on Mo or a silicide. In all 26 whole reactions that were checked against tabulated enthalpies (of metal halides, carbonyls and RuO₄), all four methods put the way from the gaseous precursor to the film too far uphill, by a mean 1.6 to 1.9 eV a molecule (47% to 57% of the mean size). Their spread doesn't show this error, and how it's shared among the steps is unknown."], "members": [{"member": "Ir(100)", "note": "The saddle's mode hardly changes the reacting Ir–C distance, so it's mainly another motion, such as a turn, a slide or an approach to the slab. ", "rev-vdW-DF2": 1.39, "r²SCAN+rVV10": 1.31, "optB88-vdW": 1.42, "RPBE": 1.73}, {"member": "Ir(111)", "note": "IrO(chd)* has a ring that lies on the slab, and holds its Ir by only one carbon, so it's well on the way to splitting.", "rev-vdW-DF2": 1.42, "r²SCAN+rVV10": 1.6, "optB88-vdW": 1.42, "RPBE": 1.63}, {"member": "Ir(211)", "note": "IrO(chd)* has a ring that lies on the slab, and holds its Ir by only one carbon, so it's well on the way to splitting.", "optB88-vdW": 0.1, "RPBE": 0.09}]}]}